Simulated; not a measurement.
{"formula": "BaCuSi", "space_group": "P2_13", "property": "surface energy and work function", "of": {"face": "(1 0 0)", "termination": "Cu, with Ba at 0.15 Å beneath it as cut"}, "method": {"name": "r²SCAN on a slab", "program": "dft", "known_error": "In our r²SCAN tests, work functions were 0.2 eV too low on average and up to 0.7 (37 faces of 16 crystals), and five elements' mean surface energies within 21% of measurement; compounds' are untested."}, "notes": ["The surface stress is rough: in our test on one face of a metal, it went from 0.8 to 1.9 N/m with the mesh and the thickness.", "The cut breaks 9.1 Ba–Ba (4.05 Å), 9.1 Ba–Cu (3.50 Å), 9.1 Ba–Si (3.24 to 3.41 Å) and 4.6 Cu–Si (2.37 Å) bonds per nm², for the two new faces together.", "The slab is bare and stoichiometric. A learned potential (PET-OMat) chose its cut and starting positions, from which r²SCAN relaxed it. A reconstruction may have been missed, and no other thickness was tried."], "values": {"surface_energy_J_per_m2": 0.77, "work_function_eV": 2.85, "tensile_surface_stress_averaged_over_directions_N_per_m": 0.5, "outer_atoms_move_out_from_slab_middle_A": {"Cu": -0.42}}, "structure": {"cell": {"a": 6.618}, "sites": [["Ba", "4a", 0.1244, 0.1244, 0.1244], ["Cu", "4a", 0.3983, 0.3983, 0.3983], ["Si", "4a", 0.8413, 0.8413, 0.8413]], "relaxed_in": "r²SCAN", "starting_structure": "a calculated one from the Alexandria database", "slab": {"atoms": 24, "thickness_A": 13.2, "surface_cell": {"a": 6.62, "b": 6.62, "gamma": 90.0}}}, "ground_state": {"method": "r²SCAN", "program": "dft", "energy_above_hull_meV_per_atom": 21, "magnetic_order": "none"}, "notes_on_the_results": {"notes": ["Another cut of this face gives 0.79 J/m²."]}, "run_times": {"this_property": ["The learned potential PET-OMat, first guess at the structure, which DFT may not use (12 atoms): 12 s on 4 vCPUs (AMD EPYC).", "The learned potential PET-OMat, screening and relaxations of candidate slabs, 3 runs (at most 112 atoms): from 51 s (1 face) to 3.2 min (8 faces) on 16 vCPUs, summing to 5.1 min.", "r²SCAN relaxation in a fixed cell, 5 runs (cell with vacuum): from 41 s (24 atoms, 36 k-points, 5 steps) to 2.1 min (48 atoms, 18 k-points, 6 steps) on 16 vCPUs, summing to 6.4 min.", "r²SCAN single point, 7 runs: from 46 s (24 atoms, 81 k-points, cell with vacuum) to 4.2 min (48 atoms, 36 k-points, cell with vacuum) on 16 vCPUs, summing to 9.8 min.", "r²SCAN single point (12 atoms, 792 k-points): 3.4 min on 4 vCPUs (Intel Xeon Platinum 8488C).", "Together these used 5.9 vCPU-hours.", "These runs were for 5 cuts of its faces together."]}}